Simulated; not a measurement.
{"formula": "AgCuAl2Te4", "space_group": "I-42m", "property": "point defect", "of": {"defect": "Co on Cu's site"}, "method": {"name": "r²SCAN+rVV10 supercell at one k-point, searched from several starting structures in PBEsol, corrected for its size, and set against HSE06's band edges", "program": "VASP 6.6.1, with our DFT code for the band edges and the permittivity, and pydefect 0.10.1 for the correction", "known_error": "Twenty-nine levels of Ti to Cu, nearly all in tetrahedral semiconductors, were 0.2 eV from measured ones on average, but both in gaps of over 3.5 eV were 0.8 too high; formation energies were 0.5 eV off for Schottky and Frenkel pairs, nearly all in halides, and a like calculation of neutral oxygen vacancies was 0.8 eV off."}, "notes": ["Charges from +4 to −2 were calculated, in a supercell of 48 atoms whose images lie 11.4 Å apart. There, at one mean-value k-point, away from Γ, VASP relaxed 34 defect structures with PBEsol, and then, with r²SCAN+rVV10, the best at each charge that the defect held. A relaxation stops, often at its first step in the second functional, once it is predicted to gain under 4 meV more in the first or 8 meV in the second, and that gain is counted. One that runs out of steps may have up to 50 meV left. The size correction (after Kumagai and Oba) uses a static permittivity of 9.5 to 10.0 by axis.", "Only the nearest neighbours are listed, so longer bonds may be left out.", "The remaining notes are on the crystal's structure and ground state.", "r²SCAN+rVV10 puts Cu's and Ag's filled d levels too high, so such a compound's gap is typically 0.6 to 1.1 eV too narrow, and can close.", "With spin–orbit coupling a gap in r²SCAN+rVV10 is usually too narrow, so it needn't be nearer the real one than the gap without."], "caution": "Some of these results are doubtful; see the notes after them.", "values": {"host_band_gap_eV": 1.49, "stable_charges": [1, 0], "further_charges_may_be_stable": true, "transition_levels": [{"charges": "+1/0", "above_valence_band_eV": 0.53, "below_conduction_band_eV": 0.96}], "formation_energy_with_fermi_level_at_valence_band_top_eV": {"+1": 0.12, "0": 0.65, "-1": 2.61}, "formation_energy_with_fermi_level_in_mid_gap_eV": 0.65, "growth_for_these_energies": {"favours_the_defect": "most", "chemical_potentials_from_elements_at_0_K_eV": {"Co": -0.1, "Cu": -0.15}, "in_equilibrium_with": ["the phases into which the crystal would decompose, in its place", "solid CuAlTe₂ from the Materials Project", "solid CoAl from the Materials Project", "solid CoTe₂ from the Materials Project", "solid CuAl₅Te₈ (structure by analogy)"]}, "unpaired_electrons": {"+1": 3, "0": 2}, "capture_of_a_carrier": {"charge_before": 1, "captures": "electron", "zero_phonon_line_eV": 0.96, "relaxation_energy_eV": 0.34, "mean_phonon_energy_meV": 14, "huang_rhys_factor": 24.1, "classical_barrier_to_nonradiative_capture_eV": 0.29, "emission_peak_if_radiative_eV": 0.62, "emission_width_at_300_K_eV": 0.32}}, "structure": {"cell": {"a": 6.072, "c": 12.382}, "sites": [["Ag", "2a", 0, 0, 0], ["Cu", "2b", 0, 0, 0.5], ["Al", "4d", 0, 0.5, 0.25], ["Te", "8i", 0.2368, 0.2368, 0.3747]], "relaxed_in": "r²SCAN+rVV10", "starting_structure": "a calculated one from the Alexandria database"}, "ground_state": {"method": "r²SCAN+rVV10", "program": "our DFT code", "energy_above_hull_meV_per_atom": 22, "magnetic_order": "none"}, "notes_on_the_results": {"notes": ["Aligned by the mean electrostatic potential, HSE06's valence-band top lies 0.41 eV below r²SCAN+rVV10's, and its conduction-band bottom 0.06 eV above r²SCAN+rVV10's, whose gap is 1.02 eV with the supercell's settings. These values leave out spin–orbit coupling, which narrows the ground state's gap by 0.17 eV. Unless it is said below, a deep level stays put while those edges move, so its depth changes by that edge's shift.", "No negative state was found to be stable in the gap (though the crossing (0/−1) lies only 0.47 eV inside the conduction band).", "At a charge of +1, with three unpaired electrons and 87% of the atoms' spin on one Co, it has 4 Te at 2.58 Å, where Cu had 4 Te at 2.56 Å. At a charge of 0, with two unpaired electrons and 96% of the atoms' spin on one Co, it has 4 Te at 2.55 to 2.60 Å, where Cu had 4 Te at 2.56 Å.", "These energies put the crystal 22 meV per atom above its competing phases of other formulas, which is within the functional's error, so it is taken as level with them, which narrows the chemical potentials' range or fixes them.", "At a charge of +1 the defect can capture an electron from the conduction-band bottom, which frees 0.96 eV. The atoms then move, by 2.9 amu^½ Å in mass-weighted distance, and give 0.34 eV to phonons, so the emission peaks at 0.62 eV. Of that relaxation, 0.04 eV is the correction for the cell's size, mostly for the ions' polarisation beyond it. The motion and its forces are only those within the cell. By the forces that set off that motion, the phonons' mean energy is 14 meV, and so the Huang–Rhys factor is 24. That makes the band 0.16 eV wide at half its height in the cold, and 0.32 eV at 300 K. The two states' parabolas cross 0.29 eV up, which is the classical barrier to capture without light. Any error in HSE06's gap passes into these energies. Stiff modes rule the phonons' mean energy, so the Huang–Rhys factor is a lower bound. This isn't the light of a transition within Co's own d or f shells, which wasn't calculated. In our tests in GaN, this method's emission peaks were 0.15 to 0.9 eV too low.", "Where Co has a partly filled d or f shell, its levels are less sure, since r²SCAN misplaces such a shell. At a charge of +2 a state with two unpaired electrons lay lowest in PBEsol, but had some of its charge in a band. So the one that was kept, with no unpaired electrons, may be an excited state, and that charge more stable than it seems.", "With the Fermi level at the valence-band top, the formation energy is 1.49 eV at a charge of +2 and 5.04 eV at −2. By these runs those charges are never stable, and in a larger cell the defect may not keep them."]}, "run_times": {"this_property": ["Our DFT code, r²SCAN single point, 2 runs (8 atoms): 7 s (36 k-points) and 14 s (200 k-points) on 4 vCPUs (AMD EPYC).", "Our DFT code, r²SCAN single point with band energies, 2 runs (8 atoms, 36 k-points): 10 s (bands at 14 k-points) and 15 s (bands at 49 k-points) on 4 vCPUs (AMD EPYC).", "Our DFT code, HSE06 single point with band energies (8 atoms, 75 k-points, bands at 3 k-points): 83 s on 16 vCPUs (AMD EPYC).", "Our DFT code, r²SCAN single point with band energies (8 atoms, 75 k-points, bands at 4 k-points): 8 s on 4 vCPUs (AMD EPYC).", "Our DFT code, r²SCAN DFPT Γ-point phonons, permittivity and Born charges with their ground state (8 atoms, 5×5×5 k-mesh, 9×9×9 k-mesh for the density and further k-points of its own for the field's response): 2.0 min on 16 vCPUs (AMD EPYC).", "pydefect, finite-size charge corrections, 34 runs: 2 to 4 s each on 4 vCPUs (AMD EPYC), summing to 80 s.", "Its runs, timed or not, include those on the perfect crystal, and any on an element, but not those behind its hull of competing phases."]}}